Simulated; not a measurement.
{"formula": "CsK3In2Cl6", "space_group": "C2/m", "property": "spin–orbit splittings at the band edges", "method": {"name": "r²SCAN with spin–orbit coupling", "program": "dft", "known_error": "In our tests on 11 semiconductors with no atom heavier than tellurium, r²SCAN's split-off energies were typically 5% under the measured ones (in Carrier and Wei, arXiv:cond-mat/0403409), while its gaps are usually too narrow, and its spin splittings have had only one test against measurement (Sakano et al., arXiv:1205.3005)."}, "notes": ["The bands, and so the gap, were made self-consistent with spin–orbit coupling, with no atom moved.", "The crystal has an inversion, which with time reversal keeps every level twofold, so no band's spins are split.", "Coordinates of k are in the reciprocal axes of the conventional cell.", "The remaining notes are on the crystal's structure and ground state.", "The gap of a halide in r²SCAN+rVV10 is typically 25 to 35% too narrow, by our tests."], "structure": {"cell": {"a": 20.01, "b": 4.461, "c": 9.13, "beta": 105.53}, "sites": [["Cs", "2a", 0, 0, 0], ["K", "2c", 0, 0, 0.5], ["K", "4i", 0.3324, 0, 0.1716], ["In", "4i", 0.3296, 0, 0.6727], ["Cl", "4i", 0.1748, 0, 0.5871], ["Cl", "4i", 0.1754, 0, 0.0784], ["Cl", "4i", 0.4909, 0, 0.2699]], "relaxed_in": "r²SCAN+rVV10", "starting_structure": "a calculated one from the Alexandria database"}, "values": {"r²SCAN_gap_without_the_coupling_eV": 3.74, "r²SCAN_gap_with_the_coupling_eV": 3.72, "valence_top_at": "near k = (1, 0.28, −0.5)", "conduction_bottom_at": "zone-boundary point k = (1, 0, −0.5)", "valence_spin_splitting_meV": 0, "valence_spin_splitting_coefficient_α_eV_Å": 0, "conduction_spin_splitting_meV": 0, "conduction_spin_splitting_coefficient_α_eV_Å": 0}, "ground_state": {"method": "r²SCAN+rVV10", "program": "dft", "energy_above_hull_meV_per_atom": 78, "magnetic_order": "none"}, "notes_on_the_results": {"notes": ["Without the coupling, neither edge is a threefold level that lies clear of the other bands, so no split-off energy is given."]}, "run_times": {"this_property": ["r²SCAN single point, 2 runs (12 atoms): 7 s (24 k-points) and 18 s (96 k-points) on 4 vCPUs (Intel Xeon).", "r²SCAN single point with band energies, 2 runs (12 atoms, 24 k-points): 5 s (bands at 76 k-points) and 7 s (bands at 48 k-points) on 16 vCPUs.", "r²SCAN single point with band energies (12 atoms, 24 k-points, bands at 15 k-points): 12 s on 4 vCPUs (Intel Xeon).", "r²SCAN+SOC single point with band energies (12 atoms, 24 k-points, with a search for the band edges over many further k-points): 7 s on 16 vCPUs (AMD EPYC).", "Together these used 7.5 vCPU-minutes."]}}